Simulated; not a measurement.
{"formula": "LaGaOSe2", "space_group": "Pca2_1", "property": "large polarons", "method": {"name": "r²SCAN, by Fröhlich's model and Feynman's solution of it, from the band masses, the Born charges and the vibrations at Γ", "program": "dft", "known_error": "In our tests on six simple semiconductors and halides, the electrons' coupling lay within 20% of the value that follows from measurements in five (listed by Devreese, arXiv:cond-mat/0004497) and was half of it in CuCl (whose measured phonon we took from memory), and holes, edges of d or f bands and compounds of Pb, Bi or Po weren't tested."}, "notes": ["Spin–orbit coupling is left out. Where an edge is made of the levels of Se, other than s levels, it can change that carrier's mass severalfold, and the other values change with the mass.", "Masses are in electron masses, at the polar phonons' energy from each band edge, and α is the Fröhlich coupling. The model leaves out short-range forces, which can trap a carrier whatever its α.", "The remaining notes are on the crystal's structure and ground state.", "The gap in r²SCAN is typically 20 to 30% too narrow, by our tests."], "structure": {"cell": {"a": 6, "b": 12.294, "c": 5.978}, "sites": [["La", "4a", 0.0025, 0.0953, 0], ["Ga", "4a", 0.0787, 0.3985, 0.4099], ["O", "4a", 0.2507, 0.9986, 0.7469], ["Se", "4a", 0.0068, 0.7795, 1.0021], ["Se", "4a", 0.0279, 0.4155, 1.0062]], "relaxed_in": "r²SCAN", "starting_structure": "a calculated one from the Materials Project"}, "values": {"electron_frohlich_coupling": 2.25, "electron_polaron_binding_meV": 82, "electron_polaron_mass_m_e": 2.2, "hole_frohlich_coupling": 1.73, "hole_polaron_binding_meV": 63, "hole_polaron_mass_m_e": 1.3, "mean_longitudinal_polar_phonon_meV": 35}, "ground_state": {"method": "r²SCAN", "program": "dft", "energy_above_hull_meV_per_atom": 0, "magnetic_order": "none"}, "notes_on_the_results": {"notes": ["ε∞ is 6.30 and ε₀ is 15.7, and 1/ε∞ − 1/ε₀, as a mean over directions, is 0.0947. The longitudinal polar modes that screen most lie between 14 and 60 meV. One mean stands for them only roughly.", "Electrons, at Γ: the conductivity mass is 1.3, and α uses ⟨√m⟩² = 1.4. Summed over the polar modes, α is 2.25, and with a mean phonon of 35 meV the length √(ħ/2mω) is 8.8 Å. The polaron is bound by 82.0 meV, and its mass is 2.2. With the band's anisotropy, the coupling adds to the polaron's mass, to first order, as α = 2.62 would in a round band. By direction and band, the masses run from about 0.83 to 5.0 or more, so one mass stands for them only roughly.", "Holes, at Γ: the conductivity mass is 0.93, and α uses ⟨√m⟩² = 0.81, over 2 bands. Summed over the polar modes, α is 1.73, and with a mean phonon of 35 meV the length √(ħ/2mω) is 11.5 Å. The polaron is bound by 62.9 meV, and its mass is 1.3. The bands' mixing, which is left out, would make the polaron heavier. By direction and band, the masses run from about 0.26 to 1.4 or more, so one mass stands for them only roughly.", "Each band within 0.12 eV of an edge is calculated out to 0.4 Å⁻¹ from it, and interpolated smoothly between the calculated directions. The conductivity mass is from the carriers' mean squared speed in those bands, by Boltzmann's weights. Their kT is set to two fifths of the phonons' energy, so that a parabolic band's current would be carried at that energy.", "For the coupling and the range of masses, a band is taken as a parabola in each direction, which understates α and the polaron's mass where it flattens further out. Where it doesn't reach the phonons' energy, the parabola is fitted where it comes nearest to that, and is rough. In the coupling, a split-off band counts by its Boltzmann factor at 300 K, or is left out if it's over 0.04 eV away and flat in some direction. A polaron's mass is the conductivity mass times the factor that Feynman's whole solution gives for the ellipsoid that best fits its band."]}, "run_times": {"this_property": ["r²SCAN DFPT Γ-point phonons, permittivity and Born charges with their ground state (20 atoms, 48 k-points, further k-points of its own for the field's response): 3.5 min on 16 vCPUs (AMD EPYC).", "r²SCAN single point with band energies (20 atoms, 24 k-points, bands at 56 k-points): 30 s on 16 vCPUs (AMD EPYC).", "Together these used 64 vCPU-minutes."]}}